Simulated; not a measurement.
{"material": "amorphous Ga₆₃Zn₃₂Mg₅ oxide", "nominal_atomic_percent": {"Ga": 27.21, "Mg": 2.16, "O": 56.8, "Zn": 13.82}, "how_its_cells_were_made": "The learned potential PET-MAD-S 1.6 cooled 6 melts of about 100 atoms (starting temperature 2800 to 3100 K) at 62 to 68 K/ps, with its pressure corrected to DFT's, to 45% of their starting temperature, and then to 300 K in a few ps. VASP, in r²SCAN+rVV10 without spin, then relaxed each glass's atoms and volume at 0 K. Springs kept the hot anions from pairing. So fast a quench leaves more disorder than a real glass has, and the composition may really crystallise or unmix.", "cell": "Number 1 of 6. One cell's values scatter about the glass's.", "atoms_in_the_cell": {"Ga": 28, "Mg": 2, "O": 58, "Zn": 14}, "structure": {"method": "A learned potential's quench, last relaxed in r²SCAN+rVV10 by our DFT code.", "cubic_cell_side_angstrom": 10.711, "positions_angstrom": {"Ga": [[1.07, 8.96, 3.18], [4.29, 8.25, 3.55], [9.06, 6.48, 0.21], [2.41, 4.19, 3.89], [0.06, 0.34, 10.02], [8.29, 6.02, 8.02], [1.66, 2.73, 9.22], [9.05, 8.3, 2.66], [6.69, 0.67, 6.16], [10.41, 4.26, 7.21], [1.08, 9.47, 5.94], [4.52, 9.32, 6.18], [2.89, 4.67, 7.11], [2.85, 0.47, 3.82], [5.02, 6.62, 6.8], [4.14, 6.19, 9.88], [9.83, 8.65, 8.57], [6.44, 1.6, 0.41], [7.8, 9.88, 0.12], [6.16, 4.29, 5.95], [10.3, 3.06, 4.31], [6.16, 7.46, 1.37], [6.72, 10.11, 3.63], [5.27, 9.07, 9.26], [6.76, 4.48, 0.22], [3.38, 0.36, 0.26], [2.26, 10.13, 8.4], [2.76, 6.68, 1.78]], "Mg": [[8.34, 8.57, 5.96], [9.45, 3.09, 10.14]], "O": [[7.89, 8.22, 0.93], [5.28, 8.28, 7.64], [1.78, 5.55, 2.8], [1.18, 4.51, 8.35], [5.07, 0.2, 7.04], [7.41, 2.79, 10.02], [9.16, 1.95, 3.52], [4.63, 1.69, 0.25], [6.3, 10.39, 9.94], [8.59, 7.36, 4.32], [1.19, 2.85, 3.38], [2.01, 3.38, 0.22], [10.12, 4.71, 0.32], [8.19, 1.05, 7.1], [1.32, 0.52, 7.0], [9.87, 4.8, 3.9], [6.34, 1.21, 4.18], [4.11, 9.97, 4.36], [6.96, 5.79, 1.8], [4.41, 4.88, 5.9], [9.8, 5.89, 6.69], [4.61, 7.61, 5.26], [3.33, 1.87, 4.99], [6.78, 4.28, 4.21], [7.65, 5.78, 9.92], [4.53, 6.63, 2.39], [10.59, 1.98, 8.93], [10.16, 7.03, 9.55], [2.68, 8.4, 2.49], [10.51, 9.33, 1.97], [8.26, 7.88, 7.86], [3.73, 6.02, 8.1], [6.71, 9.63, 5.46], [8.89, 4.1, 8.28], [5.26, 7.57, 10.44], [4.94, 4.69, 10.59], [2.04, 0.93, 9.78], [2.68, 0.7, 1.96], [10.51, 2.73, 6.12], [6.46, 3.17, 1.64], [7.53, 0.5, 1.41], [6.12, 2.64, 6.73], [0.84, 7.96, 4.73], [1.81, 4.41, 5.62], [2.5, 6.4, 0.01], [3.6, 9.71, 9.72], [1.23, 10.49, 4.29], [2.96, 2.89, 7.79], [9.15, 10.12, 9.66], [10.36, 1.39, 0.81], [2.7, 9.11, 6.88], [10.09, 9.4, 6.73], [3.95, 3.69, 2.91], [0.75, 9.48, 9.2], [5.8, 8.87, 2.59], [9.65, 6.68, 1.94], [6.7, 5.71, 6.99], [8.51, 9.88, 3.47]], "Zn": [[10.07, 0.84, 7.16], [4.32, 1.87, 7.07], [8.13, 5.67, 3.48], [3.84, 3.39, 0.82], [7.48, 2.62, 3.17], [7.64, 2.62, 8.07], [0.03, 5.05, 2.11], [0.86, 5.7, 9.9], [9.49, 0.45, 2.33], [5.46, 4.94, 2.83], [10.37, 6.5, 4.98], [4.86, 2.33, 3.89], [1.74, 2.2, 6.11], [1.26, 2.14, 1.57]]}}, "density": {"method": "The volume that VASP's r²SCAN+rVV10 gave after the learned potential's quench.", "known_error": "It was 4% from the measured density (root mean square) in 45 oxide glasses and dense films.", "g_per_cm3": 5.19}, "thermal_conductivity": {"method": "Calculated by the harmonic theory of Allen and Feldman, in r²SCAN+rVV10 without spin, by our plane-wave PAW DFT code. That relaxed the cell's atoms again at its volume, to 0.003 eV/Å, and found its force constants by perturbation theory, at 500 eV and Γ. They were interpolated to 4×4×4 wavevectors, with the long-ranged forces of the Born charges. A mode's diffusivity sums its couplings to the others by the heat flux, and we gave that sum's delta function a Gaussian's standard deviation of 1 meV, which is four spacings of the lower half of the modes. The modes have Bose–Einstein statistics, and the structure is frozen at every temperature. Anharmonicity, the long free paths of sound waves, any electrons' heat and a film's interfaces are left out.", "known_error": "It usually reads low, and it failed its check on films. For about 55 bulk oxide glasses at room temperature, it gave a median 0.8 of the measured value, and 0.65 to 1.1 for eight in ten. About a quarter of those were measured as diffusivities, which we multiplied by our own heat capacities. For 19 oxide and nitride films the median was 0.8 too, but that range was 0.5 to 1.6, and it predicted the changes between one laboratory's films no better than assuming none. In–Zn and In–Ga–Zn oxides read 0.45 to 0.75, and no oxide of Hf or Zr could be checked. Other temperatures are nearly unchecked, and the cold values can be much lower still, as Si₃N₄'s was at 100 K.", "at_300_k_w_per_m_k": 0.831, "along_x_y_and_z_at_300_k_w_per_m_k": [0.809, 0.866, 0.818], "by_temperature_w_per_m_k": {"100 K": 0.471, "150 K": 0.62, "200 K": 0.718, "250 K": 0.784, "300 K": 0.831, "400 K": 0.888, "500 K": 0.919, "600 K": 0.938}}, "dielectric_response": {"method": "Perturbation theory in r²SCAN+rVV10 by our DFT code, on a shifted 2×2×2 mesh, with the ions' part from the harmonic modes at Γ. One soft mode can dominate that part in a cell.", "known_error": "These weren't themselves checked against measurements. In 356 oxide cells both constants were a median 2% above those of a method in VASP, whose static constant erred by about 25% against measured oxides. That one was 1.6 to 1.8 times too high for five of nine films with much La or Zr, and only 0.4 to 0.6 of the four highest measured constants, those of Nb₂O₅, SrTa₂O₆, LaLuO₃ and a bismuth borate.", "electronic_dielectric_constant": 3.63, "static_dielectric_constant": 11.3, "mean_born_charges_e": {"Ga": 2.9, "Mg": 2.13, "O": -1.98, "Zn": 2.09}}, "run_times": ["r²SCAN+rVV10 relaxation, perturbation theory with a field and Allen–Feldman sums in our DFT code (102 atoms): 647 s on 16 vCPUs (AMD EPYC)."]}